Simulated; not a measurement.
{"formula": "Mg3ZrIn4", "space_group": "I4/mmm", "property": "optical response and colour of a metal", "method": {"name": "r²SCAN", "program": "dft", "known_error": "In our tests on 21 metals, its reflectance near 633 nm missed the measured one by 4 percentage points in the median, but by 19 to 28 in copper, TiN and AuAl₂, and in an earlier test by 38 in VN."}, "notes": ["The spectrum is that of independent particles, without local fields or spin–orbit coupling. The free electrons' damping isn't calculated, but taken as 0.1 eV. The transitions between bands are smeared by 0.1 eV, and their lifetimes, which would smooth peaks and dips, are left out.", "A reflectance is a flat surface's at normal incidence, and the colour is that of its mirror reflection in daylight. They and ε are means over polarisations. The film is free-standing and has that mean ε, and the sunlight is AM1.5G. The sphere is far smaller than the wavelength, and a value for a range is a mean over photon energy. The dip is the lowest clear local minimum from 390 to 750 nm, and its place is only rough.", "The lowest plasmon is taken as the first energy at which ε₁ rises through zero with an ε₂ under 2, or under 5 if that zero is sharp. The strongest peak of energy loss can lie far higher. Over 8 eV ε₁ often grazes zero, so the plasmon can be many eV wide, and another zero could have counted. Its energy hasn't been tested against measurement."], "structure": {"cell": {"a": 4.46, "c": 17.71}, "sites": [["Mg", "2a", 0, 0, 0], ["Mg", "4e", 0, 0, 0.2522], ["Zr", "2b", 0, 0, 0.5], ["In", "8g", 0, 0.5, 0.1243]], "relaxed_in": "r²SCAN", "starting_structure": "a calculated one from the Alexandria database"}, "values": {"unscreened_plasma_energy_of_free_electrons_eV": 4.66, "least_unscreened_plasma_energy_over_polarisations_eV": 4.56, "polarisation_of_plasmon_and_onset": "none, as they are those of the mean ε", "lowest_plasmon_eV": 12.4, "interband_onset_eV": null, "reflectance_percent": {"450 nm": 66, "550 nm": 65, "633 nm": 62, "650 nm": 61}, "permittivity_at_633_nm": {"ε1": -0.84, "ε2": 31}, "dip_in_reflectance": {"wavelength_nm": 660, "reflectance_percent": 61}, "interband_ε2": {"0.5 eV": 78, "0.75 eV": 56, "1 eV": 40, "1.25 eV": 39, "1.5 eV": 37, "2 eV": 31, "3 eV": 20, "5 eV": 3.7}, "plasmonic_quality_−ε1/ε2_at_633_nm": 0.03, "colour_CIELAB": {"L*": 84, "a*": -3, "b*": -1, "C*": 3}, "sunlight_absorbed_by_an_opaque_piece_percent": 34, "daylight_through_a_10_nm_film_percent": 12, "width_of_hyperbolic_range_eV": 0.0, "absorption_of_a_small_sphere_in_water_um2_per_um3": {"400 to 700 nm": 10, "700 to 1350 nm": 3.8}, "mean_interband_ε2_from_800_to_2500_nm": 48}, "ground_state": {"method": "r²SCAN", "program": "dft", "energy_above_hull_meV_per_atom": 64, "magnetic_order": "none"}, "notes_on_the_results": {"notes": ["The free electrons' plasma energy is 4.66 eV (4.6 across c and 4.9 along c). With the transitions between bands, the lowest plasmon lies at 12.40 eV, where the mean ε₁ rises through zero and ε₂, with the free electrons' part, is 0.17.", "The mean ε₂ of the transitions between bands is already over 1 at 0.3 eV, the lowest energy that is looked at, so no onset is given. A clear window, in which it stays under 1 just above the plasmon, is looked for only where the plasmon lies under 5 eV.", "At 633 nm, by axis, ε is 3.1 + 33i across c and −8.7 + 26i along c. Depending on the polarisation, it reflects 60% across c and 65% along c, a contrast of 4 points by the unrounded values.", "The absorption of a small sphere of it in water has no strong, clear peak between 0.5 and 5 eV, but rises to 68 μm² per μm³ by 5 eV. The sphere's plasmon needs ε₁ near −3.5 and a small ε₂.", "From 1.79 eV to 2.08 eV, ε₁ is negative for one polarisation and positive for another, and that is the widest of several such stretches. But to count as hyperbolic it has to be larger in size than ε₂ in both, and no such range is 0.05 eV wide. Within that stretch it comes nearest at 1.92 eV, where ε is 3.0 + 32i across c and −9.0 + 27i along c."]}, "run_times": {"this_property": ["r²SCAN single point with independent-particle optics (8 atoms, 400 k-points, 200-point k-mesh for the optics, 105 bands, k·p interpolation between the k-points): 62 s on 4 vCPUs (AMD EPYC)."]}}